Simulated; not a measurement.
{"formula": "Ti3VC2", "space_group": "Imma", "property": "surface energy and work function", "of": {"face": "(0 1 0)", "termination": "Ti, with TiVC2 at 1.45 Å beneath it as cut"}, "method": {"name": "r²SCAN on a slab", "program": "dft", "known_error": "In our r²SCAN tests on four faces of Fe and Ni, work functions were 0.25 to 1.0 eV too low, and Fe's mean surface energy matched measurement; other magnets' are untested."}, "notes": ["The slab was started in the crystal's magnetic order, and no other was tried at the face.", "The surface stress is rough: in our test on one face of a metal, it went from 0.8 to 1.9 N/m with the mesh and the thickness.", "The moments are sizes, for each element's outermost atoms, however deep those lie. Each is within a sphere whose radius is about 0.4 of its atom's shortest bond, so a change in that bond at the face changes the value by that alone.", "The cut breaks 28.4 Ti–Ti (2.98 to 3.50 Å), 18.9 Ti–V (2.94 Å) and 9.5 Ti–C (2.12 Å) bonds per nm², for the two new faces together.", "The slab is bare and stoichiometric. A learned potential (PET-OMat) chose its cut and starting positions, from which r²SCAN relaxed it. A reconstruction may have been missed, and no other thickness was tried."], "caution": "The crystal's structure or ground state is in some doubt; see the notes after the results.", "structure": {"cell": {"a": 6.159, "b": 7.133, "c": 6.87}, "sites": [["Ti", "4e", 0, 0.25, 0.0434], ["Ti", "8g", 0.25, 0.5468, 0.25], ["V", "4e", 0, 0.25, 0.4451], ["C", "4c", 0.25, 0.25, 0.25], ["C", "4e", 0, 0.25, 0.7387]], "relaxed_in": "r²SCAN", "starting_structure": "a calculated one from the Alexandria database", "slab": {"atoms": 36, "thickness_A": 10.7, "surface_cell": {"a": 6.16, "b": 6.87, "gamma": 90.0}}}, "values": {"surface_energy_J_per_m2": 2.6, "work_function_eV": 3.48, "tensile_surface_stress_averaged_over_directions_N_per_m": 1.3, "outer_atoms_move_out_from_slab_middle_A": {"Ti": -0.07}, "moment_within_spheres_of_topmost_atoms_μB": {"V": 0.46}, "their_moment_within_spheres_in_the_crystal_μB": {"V": 0.47}}, "ground_state": {"method": "r²SCAN", "program": "dft", "energy_above_hull_meV_per_atom": 66, "magnetic_order": "antiferromagnetic"}, "notes_on_the_results": {"notes": ["The remaining notes are on the crystal's structure and ground state.", "Only some starts reach its moments, and DFT often gives such a metal moments that the real one lacks, so this one's may not be real."]}, "run_times": {"this_property": ["The learned potential PET-OMat, first guess at the structure, which DFT may not use (12 atoms): 10 s on 4 vCPUs (AMD EPYC).", "The learned potential PET-OMat, screening and relaxations of candidate slabs, 4 runs (at most 96 atoms): from 62 s (1 face) to 4.9 min (13 faces) on 16 vCPUs, summing to 8.6 min.", "r²SCAN relaxation in a fixed cell, 4 runs (spin-polarised, cell with vacuum): from 2.9 min (36 atoms, 36 k-points, 5 steps) to 27 min (72 atoms, 28 k-points, 11 steps) on 16 vCPUs (AMD EPYC), summing to 37 min.", "r²SCAN single point, 8 runs (spin-polarised): from 73 s (12 atoms, 1,400 k-points) to 7.6 min (72 atoms, 50 k-points, cell with vacuum) on 16 vCPUs (AMD EPYC), summing to 24 min.", "Together these used 19 vCPU-hours.", "These runs were for 4 cuts of its faces together."]}}